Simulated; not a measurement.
{"formula": "Y3Sb5O12", "space_group": "I-43m", "property": "dielectric response", "method": {"name": "r²SCAN perturbation theory, at 0 K", "program": "dft", "known_error": "In our tests against measurements, in r²SCAN, electronic permittivities of main-group and closed-shell compounds were typically 4% too high (65 crystals), and static ones under 20 were 4% off (85, mostly measured at room temperature)."}, "notes": ["The indices and the reflectance, at normal incidence, hold well below the gap and above the vibrations, and the polarisability is by Clausius and Mossotti's relation.", "Tensors have x along a and y in the plane of a and b, and a Born tensor is that of the atom at its site's listed position, with a row for each direction of the field. An element's sites are numbered in the structure's order.", "The listed frequencies are harmonic, at Γ and transverse, with each degenerate set given once. Stability away from Γ wasn't calculated.", "The static permittivity is for a cell that keeps its shape, so it leaves out any part from a piezoelectric strain.", "The values leave out spin–orbit coupling.", "The remaining notes are on the crystal's structure and ground state.", "The gap in r²SCAN is typically 20 to 30% too narrow, by our tests."], "structure": {"cell": {"a": 10.788}, "sites": [["Y", "12d", 0.25, 0.5, 0], ["Sb", "8c", 0.2424, 0.2424, 0.2424], ["Sb", "12e", 0.2825, 0, 0], ["O", "24g", 0.0999, 0.0999, 0.3968], ["O", "24g", 0.1394, 0.1394, 0.6606]], "relaxed_in": "r²SCAN", "starting_structure": "a calculated one from the Materials Project"}, "values": {"static_permittivity": 18.0, "electronic_permittivity": 4.61, "ionic_permittivity": 13.4, "refractive_index": 2.15, "principal_refractive_indices": [2.148, 2.148, 2.148], "birefringence": 0.0, "reflectance_below_the_gap": 0.133, "electronic_polarisability_Å3_per_formula_unit": 40.9, "static_permittivity_tensor": [[18.0, 0, 0], [0, 18.0, 0], [0, 0, 18.0]], "electronic_permittivity_tensor": [[4.61, 0, 0], [0, 4.61, 0], [0, 0, 4.61]], "born_charges_e": [{"site": "Y", "mean": 3.91, "tensor": [[4.58, 0, 0], [0, 3.58, -0.04], [0, 0.04, 3.58]]}, {"site": "Sb1", "mean": 3.75, "tensor": [[3.75, -0.64, -0.64], [-0.64, 3.75, -0.64], [-0.64, -0.64, 3.75]]}, {"site": "Sb2", "mean": 3.5, "tensor": [[2.31, 0, 0], [0, 4.1, -0.6], [0, -0.6, 4.1]]}, {"site": "O1", "mean": -2.49, "tensor": [[-2.56, -0.11, -0.45], [-0.11, -2.56, -0.45], [-0.32, -0.32, -2.36]]}, {"site": "O2", "mean": -2.46, "tensor": [[-2.8, -1.23, 0.08], [-1.23, -2.8, 0.08], [-0.52, -0.52, -1.8]]}], "infrared_active_frequencies_cm-1": [81, 101, 123, 156, 165, 191, 227, 254, 270, 306, 323, 380, 442, 549, 582, 633, 685], "permittivity_that_each_adds": [2.58, 0.23, 0.74, 1.68, 0.53, 2.43, 0.09, 0.69, 1.28, 0.16, 0.23, 0.19, 1.87, 0.24, 0.41, 0.0, 0.06], "other_optical_frequencies_cm-1": [71, 82, 110, 121, 127, 132, 148, 150, 162, 166, 227, 244, 249, 249, 256, 264, 295, 319, 339, 352, 373, 443, 480, 483, 529, 567, 586, 617, 649, 663, 682], "highest_polar_longitudinal_frequency_cm-1": 702}, "ground_state": {"method": "r²SCAN", "program": "dft", "energy_above_hull_meV_per_atom": 0, "magnetic_order": "none"}, "notes_on_the_results": {"notes": ["Of the 13.4 that the ions add to the mean permittivity, 2.58 comes from the vibration at 81 cm⁻¹ (kinetic energy 70% Sb, 19% Y and 11% O), 2.43 from that at 191 cm⁻¹ (60% Y, 21% O and 19% Sb) and 1.87 from that at 442 cm⁻¹ (90% O). The polar vibrations' mean frequency, weighted by what each adds and taken over inverse squares, is 142 cm⁻¹.", "The lowest optical vibration's kinetic energy is 72% Sb and 23% Y, and the highest one's 94% O."]}, "run_times": {"this_property": ["r²SCAN DFPT Γ-point phonons, permittivity and Born charges with their ground state (40 atoms, 3×3×3 k-mesh, further k-points of its own for the field's response): 5.7 min on 16 vCPUs (Intel Xeon)."]}}